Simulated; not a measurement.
{"formula": "Sc5Pb3", "space_group": "P6_3/mcm", "property": "magnetic ground state among collinear orders", "method": {"name": "r²SCAN", "program": "dft", "known_error": "On metals with no moment on V to Ni or in an f shell in our tests, it told rightly whether a magnet has a net moment or is an antiferromagnet in 4 of 7, gave moments to 7 of 18 that have no magnetic order, and made weak magnets' moments several times too large. Its competing phases and elements may have used one too. Put on one zero, their energies agreed within 0.13 meV per atom in nine of ten, but about one magnetic run in fifty ended in another state."}, "notes": ["The moments are spins alone, and a site's is that within a sphere whose radius is about 0.4 of its atom's shortest bond.", "A label such as Sc1 counts that element's sites, in the structure's order.", "The values with spin–orbit coupling rest on a further run, with no atom moved and the spins started along c. All the others leave it out.", "The polarisation is averaged over about 0.1 eV."], "caution": "Some of these results are doubtful; see the notes after them.", "values": {"magnetic_order": "ferromagnetic", "kind_of_order_is_decided_in_this_method": false, "net_moment_μB_per_formula_unit": 0.48, "magnetisation_T": 0.029, "site_moments_μB": {"Sc1": 0.07, "Sc2": 0.06}, "spin_polarisation_at_fermi_level_percent": 9, "with_spin_orbit": {"net_spin_moment_μB_per_formula_unit": 0.66}, "without_it_on_the_same_k_points": {"net_spin_moment_μB_per_formula_unit": 0.64}, "list_of_orders": [{"order": "parallel spins", "energy_meV_per_magnetic_atom": -1.5}, {"order": "no moments", "energy_meV_per_magnetic_atom": 0}]}, "structure": {"cell": {"a": 8.509, "c": 6.188}, "sites": [["Sc", "4d", "1/3", "2/3", 0], ["Sc", "6g", 0.2361, 0, 0.25], ["Pb", "6g", 0.6072, 0, 0.25]], "relaxed_in": "r²SCAN", "starting_structure": "a measured one from the Crystallography Open Database"}, "ground_state": {"method": "r²SCAN", "program": "dft", "energy_above_hull_meV_per_atom": 0}, "notes_on_the_results": {"notes": ["By their coarse meshes of k-points, the list's energies can be several meV off.", "The magnetic order is undecided, since the lowest states are too close to rank with confidence. One of them has no moments, and the values are for another. DFT often gives a metal weak moments that the real one lacks, so this one's may not be real.", "No state is clearly lower than this one, of those found from eight collinear starts. The list's distances and energies, per Sc, are from rougher runs with fewer k-points, on the structure relaxed from parallel spins. With the full k-points, and relaxed only where that promised a gain, the best other state lies 0.4 meV per Sc higher. One rougher run, whose opposed spins are slight within the atomic spheres, ended 0.5 meV per Sc above parallel spins, and isn't counted among the other states.", "Its states at the Fermi level have no value with spin–orbit coupling, since the ground state and the further runs with it and without it don't all have the same net moment, which may or may not be the coupling's doing."]}}